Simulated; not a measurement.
{"what": "Modifying a surface, as before an etch: O replaced by 2 F, on bare wurtzite ZnO(10-10)", "coverage": "4 exchanges in the cell, which is 3.0 per nm², or 1/2 for each (1×1) cell of the unreconstructed face", "series": "The coverage changes, through 1, 2, 4, 6, 8 and 12 in the cell.", "method": "Plane-wave PAW DFT in our DFT code, with a smooth cutoff centred on 570 eV, a Γ-centred 2×2 mesh, a dipole correction, and Gaussian smearing of 0.02 eV, extrapolated to zero. Slabs and gases were relaxed in r²SCAN+rVV10. RPBE, rev-vdW-DF2 and HSE06 are single points on the r²SCAN+rVV10 structures and lattice, and of those only rev-vdW-DF2 has dispersion. The cell keeps the untreated lattice, so a modified layer can be strained. Energies have no zero-point, thermal or spin–orbit terms, and none is a barrier. Each slab's energy had a search for lower electronic states, spin-polarised ones included (a lighter one in HSE06). Each gas is the lowest of a few shapes, in each functional's own lowest spin, which needn't be the measured ground state.", "starting_surface": "Zn₆₄O₆₄, over 134.1 Å². The slab was cut from the bulk crystal, with 4 bilayers, of which the lowest 2 are held. Its back is bare and relaxed.", "search": "Basin hopping with short anneals, on the learned potentials PET-MAD-XS and PET-MAD-S (1.6), which have no spin, tried 14,090 structures, with the added atoms on the surface, in its bonds and beneath it. The lowest structures at a lower coverage (repeated at other sites) and with other added elements were also tried here, first on a learned potential. The surface's own atoms could move, but none was added or lost beyond the exchange, which fixes only the net composition. A structure didn't count if a molecule had come off, if two like added atoms had bonded, if one lay among the held atoms, or if it stood over 6 Å above the starting top. DFT calculated 16 of them and relaxed 13, with PET-MAD-S choosing the optimiser's steps. The lowest in this cell needn't be the real surface's form, nor one that it can reach.", "known_errors": "This surface's values haven't been checked against measurements. On elemental metals, r²SCAN+rVV10 overbound 14 measured adatoms by a mean 12% of their bonds (0.41 eV), and RPBE erred by 5%. Against nine measured enthalpies of reactions among main-group gases, the bare electronic energies were off by a mean 2% (0.16 eV) in r²SCAN+rVV10, 8% in RPBE, 5% in rev-vdW-DF2 and 2% in HSE06. Against four of tungsten's fluorides, which also lack spin–orbit coupling, r²SCAN+rVV10 overbound by a mean 7% (0.9 eV). Removal energies haven't been checked against measurements, and aren't etch rates. They can jump by several eV between coverages, with how well the hole heals. Of about 1,600 whose remaining atoms another calculation also reached, a fifth were over 10% lower with the rest in its lowest known form. RPBE's removal energies can be far below the others'. In one test each on Si, TiN and HfO₂, relaxing the slabs in RPBE at its own volume raised them by 1, 5 and 19% (up to 0.65 eV), which closed under a fifth of that difference. A second search, twice as hard and from another seed, ended over 0.05 eV a cell above or below the first in 3 of 78 plain overlayers, and in 33 of 76 rebuilt layers. Those 33 differed by a median 3% of the mean reaction energy (0.04 eV), and four by over 10%. On the same structures and one k-point, VASP differed from our DFT code by a mean 0.7% in both 173 reaction energies (0.01 eV) and 100 removal energies (0.03 eV).", "lowest_structure_in_r²SCAN+rVV10": "The added atoms lie on the surface, and break none of its back bonds.", "reaction_energies_eV (negative is downhill)": [{"reaction": "O(surface) + 2 HF(g) → 2 F(surface) + H₂O(g)", "mean_from_the_starting_surface": {"r²SCAN+rVV10": -1.71, "RPBE": -1.38, "rev-vdW-DF2": -1.46, "HSE06": -1.56}, "methods_on_its_sign": "they agree", "mean_from_2_to_4_in_the_cell": {"r²SCAN+rVV10": -1.66, "RPBE": -1.33, "rev-vdW-DF2": -1.42, "HSE06": -1.51}}, {"reaction": "O(surface) + F₂(g) → 2 F(surface) + 1/2 O₂(g)", "mean_from_the_starting_surface": {"r²SCAN+rVV10": -4.85, "RPBE": -4.41, "rev-vdW-DF2": -4.46, "HSE06": -4.76}, "methods_on_its_sign": "they agree"}], "taking_off_an_atom": {"about": "The energy to take one atom of the surface into the gas, alone or with ligands from within 5 Å. PET-MAD-S ranked up to 12 unlike atoms that have enough within that reach, mostly with only their own and the nearest others, and DFT relaxed what the easiest of those left behind. That had no further search, so each value is an upper bound on its reaction's energy in this cell. A lone atom was taken from a modified site. Bonds and moves are net changes, since a like atom can drop into the hole. Only these products were tried.", "from_this_surface": [{"leaves_as": "ZnF₂(g)", "its_unpaired_electrons_in_r²SCAN+rVV10": 0, "energy_eV": {"r²SCAN+rVV10": 4.3, "RPBE": 2.51, "rev-vdW-DF2": 3.53, "HSE06": 3.55}, "methods_on_the_sign": "they agree", "bonds_cut": {"Zn–F": 3, "Zn–O": 2}, "its_ligands": "It had 2 of its 2 ligands already.", "atoms_tried": 4, "largest_move_of_the_rest_Å": 0.36}]}, "the_modified_layer": {"about": "All in r²SCAN+rVV10, as means over each group. For the surface's own atoms, two numbers are the values before and after the modification. Bonds are judged by distance. A back bond joins two of the starting surface's atoms, other than H and terminal groups, and counts as broken once it's 25% longer or another atom has gone into it. ICOHP (more negative for a stronger covalent bond, and not a bond energy) and the bond order ICOBI come from our DFT code's own, still provisional projection, and compare only between bonds of the same elements. Bader's charges are left out where their basins are in doubt. Löwdin's depend on the projection, and show only trends.", "added_atoms": [{"atoms": "4 F, bonded to 3 Zn", "height_over_those_Å": 0.42, "Bader_charge_e": -0.78, "Löwdin_charge_e": -0.73, "F–Zn": {"length_Å": 2.034, "range_Å": [2.01, 2.08], "ICOHP_eV": -1.2, "ICOBI": 0.12}}, {"atoms": "4 F, bonded to 2 Zn", "height_over_those_Å": 1.33, "Bader_charge_e": -0.75, "Löwdin_charge_e": -0.71, "F–Zn": {"length_Å": 1.981, "range_Å": [1.91, 2.05], "ICOHP_eV": -1.57, "ICOBI": 0.19}}], "lowest_and_highest_added_atom_over_the_starting_top_Å": [-0.2, 1.36], "mean_distance_to_the_nearest_like_added_atom_Å": {"F": 2.93}, "the_surface's_atoms": [{"atoms": "12 Zn, bonded to 1 F of the added atoms", "rise_Å": 0.04, "Bader_charge_e": [1.27, 1.32], "change_of_Löwdin_charge_e": 0.01, "back_bonds_an_atom": {"before": 3.7, "kept": 3.0, "lost_in_the_exchange": 0.7}, "kept_back_bonds": {"to": "O", "length_Å": [1.946, 1.948], "ICOHP_eV": [-2.12, -2.15], "ICOBI": [0.27, 0.279]}}, {"atoms": "4 Zn, bonded to 2 F of the added atoms", "rise_Å": 0.38, "Bader_charge_e": [1.24, 1.37], "change_of_Löwdin_charge_e": 0.05, "back_bonds_an_atom": {"before": 3.0, "kept": 2.0, "lost_in_the_exchange": 1.0}, "kept_back_bonds": {"to": "O", "length_Å": [1.912, 1.967], "ICOHP_eV": [-2.2, -2.04], "ICOBI": [0.287, 0.28]}}], "broken_back_bonds_in_the_cell": 0}, "levels_eV": {"about": "The edges are the highest filled and lowest empty levels on the mesh, from the vacuum over the top face. The whole slab's are often states of its untreated back. They are a thin slab's, which may be surface states, and aren't the bulk's ionisation energy or electron affinity.", "edges": {"r²SCAN+rVV10": {"before": {"whole_slab": [-5.91, -4.65]}, "after": {"whole_slab": [-6.82, -5.52]}}, "HSE06": {"before": {"whole_slab": [-6.7, -4.17]}, "after": {"whole_slab": [-7.67, -5.1]}}}, "rise_of_the_vacuum_level_over_the_held_atoms'_potential": {"r²SCAN+rVV10": 0.88, "RPBE": 0.89, "rev-vdW-DF2": 0.87, "HSE06": 0.94}}, "other_structures": {"others_that_r²SCAN+rVV10_relaxed_to_within_0.01_to_0.2_eV_a_cell": 4, "some_with_other_sites_or_bonds (which needn't be the next lowest)": [{"r²SCAN+rVV10_energy_above_this_one_eV_a_cell": 0.27, "added_atoms": "4 F bonded to 2 Zn; 3 F bonded to 3 Zn; 1 F bonded to 3 Zn, with at least one of those over 0.6 Å above it. Broken bonds of the surface's own: 0."}]}, "structure": {"about": "Relaxed in r²SCAN+rVV10, in Cartesian Å, and without its 64 deepest atoms.", "cell": [[12.903, 0.0, 0.0], [0.0, 10.392, 0.0], [0.0, 0.0, 29.0]], "added": ["F 3.33 2.45 12.68", "F 0.11 7.64 12.68", "F 9.79 2.45 12.68", "F 6.56 7.64 12.68", "F 11.28 4.43 11.12", "F 8.06 9.63 11.12", "F 4.83 4.43 11.12", "F 1.61 9.63 11.12"], "others": ["Zn 11.17 2.37 11.36", "Zn 1.49 7.56 11.36", "Zn 7.94 7.57 11.36", "Zn 4.72 2.37 11.36", "Zn 1.80 2.68 11.35", "Zn 11.47 7.88 11.35", "Zn 8.25 2.68 11.35", "Zn 5.02 7.88 11.35", "O 8.06 4.57 11.30", "O 1.61 4.57 11.30", "O 11.29 9.77 11.30", "O 4.83 9.76 11.30", "O 0.02 2.00 10.60", "O 9.69 7.19 10.59", "O 6.47 2.00 10.59", "O 3.24 7.19 10.59", "Zn 9.58 5.23 10.41", "Zn 12.81 0.04 10.41", "Zn 6.36 0.04 10.41", "Zn 3.13 5.23 10.41", "Zn 3.33 10.34 10.34", "Zn 6.55 5.14 10.34", "Zn 0.10 5.14 10.34", "Zn 9.78 10.34 10.34", "O 3.18 1.87 10.19", "O 12.86 7.07 10.19", "O 6.41 7.07 10.19", "O 9.63 1.87 10.19", "Zn 0.00 2.53 8.60", "Zn 3.23 7.72 8.60", "Zn 6.46 2.53 8.60", "Zn 9.68 7.72 8.60", "O 0.01 9.79 8.54", "O 6.46 9.79 8.54", "O 9.69 4.59 8.54", "O 3.24 4.59 8.54", "O 3.22 9.68 8.50", "O 6.45 4.48 8.50", "O 9.67 9.68 8.50", "O 12.90 4.48 8.50", "Zn 0.00 7.81 8.42", "Zn 9.68 2.62 8.42", "Zn 6.45 7.81 8.42", "Zn 3.23 2.62 8.42", "Zn 1.63 10.38 7.62", "Zn 4.85 5.19 7.62", "Zn 8.08 10.38 7.62", "Zn 11.31 5.19 7.62", "Zn 4.83 10.37 7.61", "Zn 8.05 5.17 7.61", "Zn 11.28 10.37 7.61", "Zn 1.60 5.17 7.61", "O 1.64 7.14 7.58", "O 11.32 1.95 7.58", "O 4.87 1.95 7.58", "O 8.09 7.14 7.58", "O 1.59 1.96 7.57", "O 4.81 7.15 7.57", "O 8.04 1.96 7.57", "O 11.26 7.15 7.57"]}, "run_times": ["r²SCAN+rVV10 relaxation of the starting surface in our DFT code, with other functionals' single points (128 atoms): 846 s on 16 vCPUs (AMD EPYC).", "r²SCAN+rVV10 relaxations of a gas in our DFT code, with other functionals' single points, 5 runs (2 to 3 atoms): 143 to 1,851 s each on 8 vCPUs (AMD EPYC, Intel Xeon).", "relaxations with the treatment undone, on the learned potential PET-MAD-S (1.6): 155 s on 16 vCPUs (AMD EPYC).", "HSE06 single points in our DFT code, from r²SCAN+rVV10's states, 2 runs (128 to 132 atoms): 46 to 70 s each on one H200.", "basin hopping on the learned potentials PET-MAD-XS and PET-MAD-S (1.6), 2 runs (132 atoms): 2,121 to 2,476 s each on 16 vCPUs (AMD EPYC).", "r²SCAN+rVV10 relaxations of a coverage's candidates in our DFT code, with other functionals' single points (132 atoms): 2,942 s on 16 vCPUs (AMD EPYC).", "relaxations with a learned potential, and not DFT, 2 runs (132 atoms): 1 s each on one shared H100.", "r²SCAN+rVV10 relaxations of the surfaces that products leave behind, in our DFT code, with other functionals' single points (129 atoms): 1,413 s on 16 vCPUs (AMD EPYC)."]}